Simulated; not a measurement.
{"formula": "NaNpGeO5", "space_group": "C2/c", "property": "magnetic ground state among collinear orders", "method": {"name": "r²SCAN+U (U = 1 eV on Np)", "program": "dft", "known_error": "Our tests don't give its error for the magnetic order of a compound of Np or Pu, and it can choose the wrong order, or give one to a crystal that really has none."}, "notes": ["The moments are spins alone, and a site's is that within a sphere whose radius is about 0.4 of its atom's shortest bond.", "A label such as O3 counts that element's sites, in the structure's order.", "The values with spin–orbit coupling rest on a further run, with no atom moved and the spins started along c. All the others leave it out. A small change in an actinide's spin doesn't show that the coupling matters little.", "The moments on neptunium are the spins alone, without the orbital moment, which opposes the spin and is usually as large or larger. The real moments on neptunium, and their order, may be quite different, or they may vanish.", "With spin–orbit coupling a gap in r²SCAN+U is usually too narrow, so it needn't be nearer the real one than the gap without."], "caution": "Some of these results are doubtful; see the notes after them.", "structure": {"cell": {"a": 6.991, "b": 9.326, "c": 7.803, "beta": 113.63}, "sites": [["Na", "4e", 0, 0.3327, 0.25], ["Np", "4a", 0, 0, 0], ["Ge", "4e", 0, 0.6816, 0.25], ["O", "4e", 0, 0.0782, 0.25], ["O", "8f", 0.1109, 0.211, 0.6297], ["O", "8f", 0.1815, 0.4365, 0.9091]], "relaxed_in": "r²SCAN+U (U = 1 eV on Np)", "starting_structure": "a calculated one from the Alexandria database"}, "values": {"magnetic_order": "antiferromagnetic", "kind_of_order_is_decided_in_this_method": true, "net_moment_μB_per_formula_unit": 0.0, "site_moments_μB": {"Np": [1.83, -1.83], "O3": [0.03, -0.03]}, "with_spin_orbit": {"sizes_of_spin_moments_μB": {"Np": 1.71}}, "without_it_on_the_same_k_points": {"sizes_of_spin_moments_μB": {"Np": 1.83}}, "list_of_orders": [{"order": "the ground state's order (spins opposed in all of the Np–Np pairs at 3.90 Å and half at 5.82 Å)", "energy_meV_per_magnetic_atom": -6.2}, {"order": "spins opposed in all of the Np–Np pairs at 3.90 Å and none at 5.82 Å", "energy_meV_per_magnetic_atom": -5.9}, {"order": "spins opposed in all of the Np–Np pairs at 3.90 Å and all at 5.82 Å", "energy_meV_per_magnetic_atom": -5.7}, {"order": "spins opposed in half of the Np–Np pairs at 3.90 Å and none at 5.82 Å", "energy_meV_per_magnetic_atom": -2.2}, {"order": "parallel spins", "energy_meV_per_magnetic_atom": 0}]}, "ground_state": {"method": "r²SCAN+U", "program": "dft", "energy_above_hull_meV_per_atom": 50}, "notes_on_the_results": {"notes": ["By their coarse meshes of k-points, the list's energies can be several meV off.", "Spins are opposed in all of the Np–Np pairs at 3.90 Å. The spins form alternating (1 1 −2) layers, 3.6 Å apart.", "This is the lowest state found from nine collinear starts. The list's distances and energies, per Np, are from rougher runs with fewer k-points, on the structure relaxed from parallel spins. With the two compared states relaxed and with the full k-points, this state lies 6.7 meV per Np below parallel spins. The list leaves out further states, from −2.0 up.", "The electrons with a U may settle in several states, and this is the lowest that a search found in this cell.", "The ground state's band edges weren't searched for again with spin–orbit coupling, so its gap with that may be too wide."]}}